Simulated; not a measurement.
{"formula": "Al2CO", "space_group": "I-42d", "property": "spin–orbit splittings at the band edges", "method": {"name": "r²SCAN with spin–orbit coupling", "program": "dft", "known_error": "In our tests on 11 semiconductors with no atom heavier than tellurium, r²SCAN's split-off energies were typically 5% under the measured ones (in Carrier and Wei, arXiv:cond-mat/0403409), while its gaps are usually too narrow, and its spin splittings have had only one test against measurement (Sakano et al., arXiv:1205.3005)."}, "notes": ["The bands, and so the gap, were made self-consistent with spin–orbit coupling, with no atom moved.", "Coordinates of k are in the reciprocal axes of the conventional cell.", "The remaining notes are on the crystal's structure and ground state.", "The gap in r²SCAN is typically 20 to 30% too narrow, by our tests."], "values": {"r²SCAN_gap_without_the_coupling_eV": 2.32, "r²SCAN_gap_with_the_coupling_eV": 2.32, "valence_top_at": "near k = (0.33, 0.33, 0)", "conduction_bottom_at": "near k = (0, 0, 0.87)", "valence_spin_splitting_meV": 1, "conduction_spin_splitting_meV": 0}, "structure": {"cell": {"a": 4.413, "c": 9.179}, "sites": [["Al", "8d", 0.2392, 0.25, 0.125], ["C", "4a", 0, 0, 0], ["O", "4b", 0, 0, 0.5]], "relaxed_in": "r²SCAN", "starting_structure": "a calculated one from the Alexandria database"}, "ground_state": {"method": "r²SCAN", "program": "dft", "energy_above_hull_meV_per_atom": 102, "magnetic_order": "none"}, "notes_on_the_results": {"notes": ["Without the coupling, neither edge is a threefold level that lies clear of the other bands, so no split-off energy is given.", "Spins at the valence edge: the band's two branches lie 1.2 meV apart. The edge is a valley away from the k-points at which time reversal makes them meet, so it has no linear coefficient.", "Spins at the conduction edge: the band's two branches lie within 1 meV of each other. The edge lies 0.086 Å⁻¹ from the zone-boundary point k = (0, 0, 1), where time reversal makes them meet, and 75 meV lower than the band there. That is more than the splitting, so the edge has been moved by something else, and no linear coefficient describes it.", "The remaining notes are on the crystal's structure and ground state.", "Another structure of this formula, one from the Materials Project in space group Pna2_1, lies 20 meV per atom below the crystal."]}, "run_times": {"this_property": ["r²SCAN+SOC single point with band energies (8 atoms, 5×5×5 k-mesh, with a search for the band edges over many further k-points): 6 s on 16 vCPUs (AMD EPYC)."]}}